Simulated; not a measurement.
{"formula": "La5Sn3", "space_group": "P6_3/mcm", "property": "shifts of the vibrations at Γ with pressure", "method": {"name": "harmonic modes at Γ, from force constants by displacements in r²SCAN, in cells with 2% less and more volume, with the shape and atoms relaxed, in the same magnetic order", "program": "The DFT code, with our own scripts for the modes and their slopes", "known_error": "In our only test on a metal, Sb, the slope was nearly twice the measured one, while in 14 insulators without moments, half of 62 measured slopes, all under 10 cm⁻¹ per GPa, were met within 0.4."}, "notes": ["A Grüneisen parameter is −d ln ν/d ln V, and a slope is that times the frequency over the bulk modulus, both at zero pressure and 0 K.", "Under 50 cm⁻¹ neither a Grüneisen parameter nor a slope counts as a value, since a small error in the forces can change them much.", "In our tests, two codes' Grüneisen parameters differed by up to 0.15 for lines above 170 cm⁻¹, and mostly by up to 0.4 for those from 90 to 150, and none under 90 was compared. For a line near 90 cm⁻¹ that pressure softens fast, they were −5.9 and −4.4.", "In our tests on 20 non-magnetic metals in r²SCAN, 1.5 times the k-points along each axis changed the highest line's Grüneisen parameter by 3% or less in 18, and by 10 and 14% in the other two.", "The k-points can move a metal's low modes far: in our tests a denser mesh raised one by half in one metal, and made a large imaginary one real in another.", "The values leave out spin–orbit coupling.", "The remaining notes are on the crystal's structure and ground state.", "r²SCAN can give a metal moments that are too large, or that the real one lacks, and can choose the wrong order."], "caution": "Some of these results are doubtful; see the notes after them.", "structure": {"cell": {"a": 9.624, "c": 6.936}, "sites": [["La", "4d", "1/3", "2/3", 0], ["La", "6g", 0.2619, 0, 0.25], ["Sn", "6g", 0.6167, 0, 0.25]], "relaxed_in": "r²SCAN", "starting_structure": "a calculated one from the Materials Project"}, "values": {"highest_mode_slope_cm-1_per_GPa": 3.9, "highest_mode_gruneisen_parameter": 1.3, "least_gruneisen_parameter_of_modes_from_50_cm-1": -1.3, "modes": [{"frequency_cm-1": 43, "symmetry": "E1g", "allowed_in": "Raman", "gruneisen_parameter": null, "slope_cm-1_per_GPa": null, "kinetic_energy_and_motion": "La 71%, Sn 29%"}, {"frequency_cm-1": 54, "symmetry": "E2g", "allowed_in": "Raman", "gruneisen_parameter": 1.0, "slope_cm-1_per_GPa": 1.2, "kinetic_energy_and_motion": "La 96%"}, {"frequency_cm-1": 55, "symmetry": "E1g", "allowed_in": "Raman", "gruneisen_parameter": 1.0, "slope_cm-1_per_GPa": 1.2, "kinetic_energy_and_motion": "La 86%"}, {"frequency_cm-1": 59, "symmetry": "E2g", "allowed_in": "Raman", "gruneisen_parameter": 0.1, "slope_cm-1_per_GPa": 0.1, "kinetic_energy_and_motion": "La 63%, Sn 37%"}, {"frequency_cm-1": 62, "symmetry": "B1u", "allowed_in": "neither Raman nor infrared", "gruneisen_parameter": 0.4, "slope_cm-1_per_GPa": 0.5, "kinetic_energy_and_motion": "La 75%, Sn 25%"}, {"frequency_cm-1": 66, "symmetry": "E2u", "allowed_in": "neither Raman nor infrared", "gruneisen_parameter": 0.9, "slope_cm-1_per_GPa": 1.3, "kinetic_energy_and_motion": "La 61%, Sn 39%"}, {"frequency_cm-1": 67, "symmetry": "A2g", "allowed_in": "neither Raman nor infrared", "gruneisen_parameter": -0.7, "slope_cm-1_per_GPa": -1.0, "kinetic_energy_and_motion": "La 50%, Sn 50%"}, {"frequency_cm-1": 68, "symmetry": "A2u", "allowed_in": "infrared", "gruneisen_parameter": 1.6, "slope_cm-1_per_GPa": 2.4, "kinetic_energy_and_motion": "La 78%, Sn 22%"}, {"frequency_cm-1": 71, "symmetry": "A1g", "allowed_in": "Raman", "gruneisen_parameter": -0.2, "slope_cm-1_per_GPa": -0.2, "kinetic_energy_and_motion": "La 73%, Sn 27%"}, {"frequency_cm-1": 74, "symmetry": "E1u", "allowed_in": "infrared", "gruneisen_parameter": 0.9, "slope_cm-1_per_GPa": 1.5, "kinetic_energy_and_motion": "La 88%"}, {"frequency_cm-1": 76, "symmetry": "E2u", "allowed_in": "neither Raman nor infrared", "gruneisen_parameter": 1.9, "slope_cm-1_per_GPa": 3.1, "kinetic_energy_and_motion": "La 77%, Sn 23%"}, {"frequency_cm-1": 77, "symmetry": "B1g", "allowed_in": "neither Raman nor infrared", "gruneisen_parameter": 0.9, "slope_cm-1_per_GPa": 1.5, "kinetic_energy_and_motion": "La 100%"}, {"frequency_cm-1": 78, "symmetry": "B2g", "allowed_in": "neither Raman nor infrared", "gruneisen_parameter": 1.2, "slope_cm-1_per_GPa": 2.1, "kinetic_energy_and_motion": "La 77%, Sn 23%"}, {"frequency_cm-1": 80, "symmetry": "B1u", "allowed_in": "neither Raman nor infrared", "gruneisen_parameter": -1.3, "slope_cm-1_per_GPa": -2.2, "kinetic_energy_and_motion": "La 82%, Sn 18%"}, {"frequency_cm-1": 84, "symmetry": "B2u", "allowed_in": "neither Raman nor infrared", "gruneisen_parameter": 1.6, "slope_cm-1_per_GPa": 2.9, "kinetic_energy_and_motion": "Sn 51%, La 49%"}, {"frequency_cm-1": 87, "symmetry": "E2u", "allowed_in": "neither Raman nor infrared", "gruneisen_parameter": 2.9, "slope_cm-1_per_GPa": 5.3, "kinetic_energy_and_motion": "La 62%, Sn 38%"}, {"frequency_cm-1": 90, "symmetry": "A2g", "allowed_in": "neither Raman nor infrared", "gruneisen_parameter": 0.6, "slope_cm-1_per_GPa": 1.2, "kinetic_energy_and_motion": "La 93%"}, {"frequency_cm-1": 92, "symmetry": "E1u", "allowed_in": "infrared", "gruneisen_parameter": 0.7, "slope_cm-1_per_GPa": 1.4, "kinetic_energy_and_motion": "La 61%, Sn 39%"}, {"frequency_cm-1": 94, "symmetry": "A2u", "allowed_in": "infrared", "gruneisen_parameter": 1.3, "slope_cm-1_per_GPa": 2.7, "kinetic_energy_and_motion": "La 55%, Sn 45%"}, {"frequency_cm-1": 94, "symmetry": "B2g", "allowed_in": "neither Raman nor infrared", "gruneisen_parameter": 2.3, "slope_cm-1_per_GPa": 4.7, "kinetic_energy_and_motion": "Sn 77%, La 23%"}, {"frequency_cm-1": 99, "symmetry": "E2g", "allowed_in": "Raman", "gruneisen_parameter": 1.0, "slope_cm-1_per_GPa": 2.2, "kinetic_energy_and_motion": "La 66%, Sn 34%"}, {"frequency_cm-1": 101, "symmetry": "E1g", "allowed_in": "Raman", "gruneisen_parameter": 2.2, "slope_cm-1_per_GPa": 4.8, "kinetic_energy_and_motion": "Sn 58%, La 42%"}, {"frequency_cm-1": 114, "symmetry": "A1g", "allowed_in": "Raman", "gruneisen_parameter": 1.3, "slope_cm-1_per_GPa": 3.2, "kinetic_energy_and_motion": "Sn 73%, La 27%"}, {"frequency_cm-1": 117, "symmetry": "E2g", "allowed_in": "Raman", "gruneisen_parameter": 1.5, "slope_cm-1_per_GPa": 3.8, "kinetic_energy_and_motion": "Sn 84%, La 16%"}, {"frequency_cm-1": 120, "symmetry": "B1u", "allowed_in": "neither Raman nor infrared", "gruneisen_parameter": 1.2, "slope_cm-1_per_GPa": 3.0, "kinetic_energy_and_motion": "Sn 57%, La 43%"}, {"frequency_cm-1": 121, "symmetry": "E1u", "allowed_in": "infrared", "gruneisen_parameter": 1.7, "slope_cm-1_per_GPa": 4.4, "kinetic_energy_and_motion": "Sn 71%, La 29%"}, {"frequency_cm-1": 133, "symmetry": "B2u", "allowed_in": "neither Raman nor infrared", "gruneisen_parameter": 1.6, "slope_cm-1_per_GPa": 4.5, "kinetic_energy_and_motion": "La 51%, Sn 49%"}, {"frequency_cm-1": 135, "symmetry": "E1u", "allowed_in": "infrared", "gruneisen_parameter": 1.3, "slope_cm-1_per_GPa": 3.9, "kinetic_energy_and_motion": "La 56%, Sn 44%"}, {"frequency_cm-1": 137, "symmetry": "E2g", "allowed_in": "Raman", "gruneisen_parameter": 1.3, "slope_cm-1_per_GPa": 3.8, "kinetic_energy_and_motion": "La 59%, Sn 41%"}, {"frequency_cm-1": 138, "symmetry": "A2g", "allowed_in": "neither Raman nor infrared", "gruneisen_parameter": 1.3, "slope_cm-1_per_GPa": 3.9, "kinetic_energy_and_motion": "La 56%, Sn 44%"}], "bulk_modulus_GPa": 47, "percent_change_of_axes_for_1_percent_of_volume": {"a": 0.24, "c": 0.53}}, "ground_state": {"method": "r²SCAN", "program": "dft", "energy_above_hull_meV_per_atom": 0, "magnetic_order": "ferromagnetic"}, "notes_on_the_results": {"notes": ["If it's really a metal, free electrons largely hide the infrared lines.", "A separate calculation of its harmonic spectrum, by frozen waves, found no imaginary mode at its own wavevectors."]}, "run_times": {"this_property": ["r²SCAN relaxation in a fixed cell, 7 runs (16 atoms, 175 k-points, spin-polarised): from 46 s (2 steps) to 69 s (3 steps) on 16 vCPUs (AMD EPYC), summing to 6.6 min.", "r²SCAN finite-difference Γ-point phonons with their ground state, 3 runs (16 atoms, 175 k-points, spin-polarised): 11 to 12 min each on 16 vCPUs (AMD EPYC), summing to 35 min.", "Together these used 11 vCPU-hours."]}}